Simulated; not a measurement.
{"film": "borophosphosilicate glass with three B and two P to 14 Si", "guest": "Mn", "charge": "+2", "method": "Plane-wave PAW DFT in our DFT code, at Γ, in fixed periodic cells with one added atom of the guest. Many starts were proposed by a learned potential, and r²SCAN found every structure here, with a cutoff of 330 eV, coarse grids and a held total spin. Energies are single points at those structures, with a free spin and the program's search for lower electronic states, in r²SCAN, r²SCAN+rVV10 and PBEsol at 570 eV, and in HSE06 and DD-PBE0 at 510 eV. (The cutoffs are smooth, and the program's warnings quote their upper ends, 10% higher.) Another method may prefer another site, spin or path than r²SCAN's. DD-PBE0 is PBE0 with 1/ε∞ of exact exchange, here 0.46. A full shell with a wide gap was tested for a magnetic state only in r²SCAN. There is no spin–orbit coupling, and no thermal or zero-point term. A cell's highest filled and lowest empty Kohn–Sham levels are given where they lie at the guest, shifted for its images, which can put them outside the gap.", "cells": "The film is modelled by 5 periodic cells, with no surface, which were chosen from 12 for a low energy and a wide gap. Each was built from chosen groups, with no dangling bond, by Wooten, Winer and Weaire's bond switching on our own rough springs, at a chosen 2.18 g/cm³, so its chemistry is assumed, and a deposited film has more defects. The learned potential PET-MAD-S 1.6 then relaxed each, with or without a brief anneal, and kept whichever of 40 or more local disturbances lowered it, and r²SCAN+rVV10 relaxed it to zero stress. This record uses 2 of them.", "check_against_measurements": "This film and charge haven't been checked. In the method's main check, which it missed, singly charged ions' barriers in SiO₂ and As₂Se₃ were about a quarter too low. Six looser comparisons were from 56% too low to 31% too high, and four disputed or doubtful measurements were missed by factors of 2 to 9.", "known_errors": "Cells' barriers scatter by a median 21% of their mean. A missed chain leaves a barrier too high, and a missed site too low. Searched twice as hard from another seed, 11 barriers under 2.8 eV moved by a mean of 7% (37% at worst). Higher ones are usually too high: 11 moved by a mean of 12% (39% at worst), mostly downwards. The RPA, at r²SCAN's structures, differed from 113 full shells' barriers by a mean of 4%, and VASP's r²SCAN from 14 barriers by 1%. In cells four times as large, 9 barriers at charge +1 moved by a mean of 1.4%, and 3 other saddles weren't found again. Real films have rarer and deeper traps, and other defects, than a few small cells do.", "film_alone": {"atoms_in_a_cell": {"Si": 28, "B": 6, "P": 4, "O": 75}, "density_g_per_cm3": 2.26, "r²SCAN_permittivity_at_Γ_as_a_median_of_three_cells": {"static": 3.95, "optical": 2.19}, "gap_at_Γ_eV": {"r²SCAN": 5.89, "r²SCAN+rVV10": 5.76, "PBEsol": 5.25, "HSE06": 7.01, "DD-PBE0": 9.91}}, "definitions": "A cell's barrier is the highest top on the lowest chain of hops found that takes the guest from its lowest site to a site at least 10 Å away, and counts from the lowest site. The search, in r²SCAN, pulled the guest from the low sites in many directions, ran elastic bands between some of them, converged the saddles that mattered, and relaxed to both sides of each. The other methods were run only at the first site and r²SCAN's one or two highest tops, so they can miss their own highest. It's that atom's own barrier, with no field and no other defect. The charge is the whole cell's, and the barrier has no correction for its images. The film's strain energy is that of its atoms as they stand, with the guest taken away, over the untouched film. Its lasting change compares the last site with the first, each emptied and relaxed. Two of the film's atoms count as bonded up to 0.33 Å over their covalent radii's sum, unless both are Si, Ge, B or P and they share two or more N, O or C neighbours. A bond is listed as broken or made only if their distance also changes by over 0.5 Å, and a metal's contacts with metals, Si or Ge aren't listed.", "this_charge's_mean_energy_over_the_stablest_at_mid-gap_eV": {"r²SCAN": 0.55, "HSE06": 0.0}, "mean_barrier_eV": {"r²SCAN+rVV10": 2.07, "PBEsol": 1.85, "DD-PBE0": 2.32}, "methods_spread_percent_of_r²SCAN's": 23, "methods_agree_on_the_cells'_order": true, "rates": {"about": "log₁₀ of the rate a second of such a move, from each method's mean barrier, with an assumed prefactor of 10¹³ a second, no field, and the film and the charge unchanged. An error of 0.2 eV is 1.5 powers of ten at 400 °C.", "100 °C": {"r²SCAN": -15.1, "r²SCAN+rVV10": -15.0, "PBEsol": -12.0, "HSE06": -15.1, "DD-PBE0": -18.3, "r²SCAN's_slowest_and_fastest_cells": [-18.0, -12.1]}, "400 °C": {"r²SCAN": -2.6, "r²SCAN+rVV10": -2.5, "PBEsol": -0.9, "HSE06": -2.6, "DD-PBE0": -4.4, "r²SCAN's_slowest_and_fastest_cells": [-4.2, -0.9]}}, "by_cell": {"cell 1": {"search": "6 paths that a learned potential proposed, 329 pulls and 18 bands met 73 sites and 25 converged saddles, in 15,645 force calls, of which the last 3,621 gained little or nothing.", "barrier_eV": {"r²SCAN": 1.86, "r²SCAN+rVV10": 1.88, "PBEsol": 1.59, "HSE06": 1.76, "DD-PBE0": 2.02}, "r²SCAN": {"lowest_site": {"film's_bonds_changed": "none", "neighbours_Å": "O 1.97, O 1.98, O 2.39, O 2.44, O 2.44", "guest's_Bader_charge_e": 1.6, "cell's_moment_μB": 5.0, "guest's_Hirshfeld_moment_μB": 4.64, "lowest_empty_level": {"over_the_film's_valence_edge_eV": 2.81, "share_on_the_guest": 0.9}, "film's_strain_energy_eV": 1.42, "atoms_within_3.6_Å_of_the_guest_xyz": "O -0.96 1.45 -0.94; O -0.09 -1.46 1.33; O -0.22 -1.57 -1.79; O 2.16 1.12 0.25; O 1.98 -1.19 -0.81; O -2.43 -1.26 -0.51; Si 3.07 -0.20 -0.13; Si -1.84 -1.54 -2.00; Si 1.34 -1.85 -2.14; P -0.30 -2.95 1.39; P -1.53 2.56 -1.77"}, "highest_top": {"distance_from_the_lowest_site_Å": 7.9, "film's_bonds_changed_since_then": {"broken": {"Si–O": 1}, "made": {"Si–O": 1}}, "neighbours_Å": "O 1.97, O 2.20, O 2.21, O 2.27, O 2.46", "guest's_Bader_charge_e": 1.59, "cell's_moment_μB": 5.0, "guest's_Hirshfeld_moment_μB": 4.65, "lowest_empty_level": {"over_the_film's_valence_edge_eV": 2.31, "share_on_the_guest": 0.88}, "film's_strain_energy_eV": 2.56, "atoms_within_3.6_Å_of_the_guest_xyz": "O 1.63 0.02 1.11; O 0.12 -1.73 -1.35; O -2.16 0.43 0.22; O 0.95 0.45 -2.01; O -0.57 1.90 1.45; Si 1.05 -1.08 -2.56; Si -2.12 1.96 0.89; O -0.10 2.72 -1.81; P 2.26 0.74 2.26; Si 1.26 2.05 -2.34; O -1.65 -2.92 0.11; Si -0.92 -3.04 -1.32; O -2.70 -0.60 -2.05; Si -3.40 -0.29 -0.63; B 0.11 2.43 2.56"}, "hops": [{"top_eV": 0.55, "neighbours_at_the_top_Å": "O 1.99, O 2.01, O 2.32, O 2.41, O 2.46", "next_site_eV": 0.08, "neighbours_there_Å": "O 1.97, O 2.01, O 2.33, O 2.41, O 2.52", "guest_moves_Å": 0.2, "film's_largest_move_Å": 1.8}, {"top_eV": 1.65, "neighbours_at_the_top_Å": "O 1.94, O 2.04, O 2.26", "next_site_eV": 0.25, "neighbours_there_Å": "O 1.95, O 1.96, O 2.12", "guest_moves_Å": 6.4, "film's_largest_move_Å": 1.9, "lesser_sites_passed": 2}, {"top_eV": 1.86, "neighbours_at_the_top_Å": "O 1.97, O 2.20, O 2.21, O 2.27, O 2.46", "next_site_eV": 0.84, "neighbours_there_Å": "O 1.96, O 2.26, O 2.27, O 2.32, O 2.33", "guest_moves_Å": 1.8, "film's_largest_move_Å": 3.0, "lesser_sites_passed": 2}, {"top_eV": 1.59, "neighbours_at_the_top_Å": "O 1.95, O 2.13, O 2.23, O 2.36, O 2.42", "next_site_eV": 1.0, "guest_moves_Å": 3.6, "film's_largest_move_Å": 1.0, "lesser_sites_passed": 1}], "film's_bonds_changed_at_the_end": "none", "lasting_change_in_the_film_eV": 0.0}}, "cell 2": {"search": "211 pulls and 4 bands met 55 sites and 22 converged saddles, in 10,728 force calls, of which the last 4,046 gained little or nothing.", "barrier_eV": {"r²SCAN+rVV10": 2.27, "PBEsol": 2.11, "HSE06": 2.4, "DD-PBE0": 2.62}, "r²SCAN": {"lowest_site": {"film's_bonds_changed": "none", "neighbours_Å": "O 1.94, O 2.01, O 2.23, O 2.30", "guest's_Bader_charge_e": 1.57, "cell's_moment_μB": 5.0, "guest's_Hirshfeld_moment_μB": 4.61, "highest_filled_level": {"over_the_film's_valence_edge_eV": -1.52, "share_on_the_guest": 0.64}, "lowest_empty_level": {"over_the_film's_valence_edge_eV": 2.76, "share_on_the_guest": 0.87}, "film's_strain_energy_eV": 1.6, "atoms_within_3.6_Å_of_the_guest_xyz": "O 0.59 -1.25 -1.37; O 0.94 1.78 -0.07; O -1.05 -1.20 1.55; O -2.25 0.45 0.15; O -1.30 1.24 -2.00; Si -2.25 -0.04 1.71; P 1.84 2.05 -1.24; Si -2.43 1.66 -0.93; O 2.74 0.79 -1.40; Si -1.45 -2.78 1.17; O -1.76 1.17 2.62; P 1.37 -2.06 -2.35; O -2.26 -2.60 -0.21; O 0.54 0.44 3.50; O 1.03 2.33 -2.54"}, "highest_top": {"distance_from_the_lowest_site_Å": 6.4, "film's_bonds_changed_since_then": "none", "neighbours_Å": "O 1.91, O 2.12, O 2.23, O 2.29, O 2.58", "guest's_Bader_charge_e": 1.55, "cell's_moment_μB": 5.0, "guest's_Hirshfeld_moment_μB": 4.58, "lowest_empty_level": {"over_the_film's_valence_edge_eV": 1.44, "share_on_the_guest": 0.82}, "film's_strain_energy_eV": 1.88, "atoms_within_3.6_Å_of_the_guest_xyz": "O 0.78 1.01 1.42; O 1.55 -1.33 -0.56; O -1.55 -0.41 -1.54; O -2.14 -0.10 0.82; O -1.60 1.93 -0.58; B 1.56 -0.96 -1.92; Si -2.52 0.58 -0.64; P 0.43 0.88 2.87; Si 1.22 -2.79 0.20; O 0.55 -1.46 -2.68; O -0.30 -3.08 -0.28; Si -0.84 -0.68 -3.00; O 1.27 -2.40 1.75; O 2.39 0.02 -2.27; O -1.09 0.76 3.10; Si -2.50 0.37 2.36"}, "hops": [{"top_eV": 1.76, "neighbours_at_the_top_Å": "O 1.97, O 2.00, O 2.54", "next_site_eV": 1.56, "neighbours_there_Å": "O 2.02, O 2.05, O 2.19, O 2.46", "guest_moves_Å": 4.4, "film's_largest_move_Å": 1.6, "lesser_sites_passed": 1}, {"top_eV": 2.04, "neighbours_at_the_top_Å": "O 1.99, O 2.19, O 2.24, O 2.43", "next_site_eV": 1.15, "neighbours_there_Å": "O 1.96, O 2.20, O 2.30, O 2.43, O 2.49", "guest_moves_Å": 2.6, "film's_largest_move_Å": 1.6, "lesser_sites_passed": 1}, {"top_eV": 1.63, "neighbours_at_the_top_Å": "O 1.86, O 2.16, O 2.20, O 2.49", "next_site_eV": 0.79, "neighbours_there_Å": "O 1.97, O 2.14, O 2.17, O 2.38, O 2.51", "guest_moves_Å": 3.8, "film's_largest_move_Å": 1.2}, {"top_eV": 1.38, "neighbours_at_the_top_Å": "O 1.90, O 2.15, O 2.25, O 2.28", "next_site_eV": 1.05, "neighbours_there_Å": "O 1.93, O 2.20, O 2.23, O 2.23, O 2.28", "guest_moves_Å": 3.1, "film's_largest_move_Å": 0.8}, {"neighbours_at_the_top_Å": "O 1.91, O 2.12, O 2.23, O 2.29, O 2.58", "next_site_eV": 0.64, "neighbours_there_Å": "O 1.93, O 2.04, O 2.12, O 2.21", "guest_moves_Å": 7.5, "film's_largest_move_Å": 0.8, "lesser_sites_passed": 3}, {"top_eV": 1.15, "neighbours_at_the_top_Å": "O 1.89, O 2.15, O 2.34, O 2.50", "next_site_eV": 0.0, "neighbours_there_Å": "O 1.94, O 2.01, O 2.23, O 2.30", "guest_moves_Å": 3.0, "film's_largest_move_Å": 0.5}], "film's_bonds_changed_at_the_end": "none", "lasting_change_in_the_film_eV": 0.0}}}, "doubts": ["Some of these results are doubtful; see the notes after them."], "notes_on_the_results": {"doubts": ["In the single step over the highest top in cell 1, one of the film's atoms moves 2.0 Å, and the guest only 0.2 Å. That may be what frees the guest, or a lower chain may avoid it."]}, "run_times": ["further relaxations at one charge, in r²SCAN at the searches' cutoff, in our DFT code, 2 runs (114 atoms): 188 to 190 s each on one H100.", "a stretch of the search for hops, in r²SCAN at the searches' cutoff, in our DFT code, 5 runs (114 atoms): 612 to 1,958 s each on one H100.", "searches for saddles and their ends with a learned potential, and not DFT, 2 runs (114 atoms): 149 to 265 s each on one shared H100.", "saddles from proposed paths, in r²SCAN at the searches' cutoff, in our DFT code (114 atoms): 168 s on one H100.", "bands that could complete a lower chain, in r²SCAN at the searches' cutoff, in our DFT code, 2 runs (114 atoms): 57 to 66 s each on one H100.", "single points in r²SCAN, with the search for lower states, in our DFT code, 7 runs (113 to 114 atoms): 53 to 603 s each on 8 vCPUs (AMD EPYC 9755).", "single points in r²SCAN, then r²SCAN+rVV10, then PBEsol, with the search for lower states, in our DFT code, 4 runs (114 atoms): 187 to 259 s each on 8 vCPUs (AMD EPYC 9755).", "single points in HSE06, then DD-PBE0, with the search for lower states, in our DFT code, 4 runs (114 atoms): 27 to 38 s each on one H100.", "relaxations of the film with the guest taken out, in r²SCAN at the searches' cutoff, in our DFT code, 2 runs (113 atoms): 302 s each on 4 vCPUs (AMD EPYC 9755)."]}